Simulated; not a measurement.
{"formula": "Eu3BiO7", "space_group": "P-1", "property": "electric field gradients and quadrupole couplings", "method": {"name": "r²SCAN", "program": "dft", "known_error": "In our tests on 74 crystals, none a known magnet or with a U, 83 quadrupole couplings lay typically 10% from the measured ones, but small ones can be far off, and in four salts with nearly degenerate d orbitals Fe's Mössbauer splittings were mostly 1.6 to 3 times too large."}, "notes": ["The gradients are for atoms at rest. Vzz is the tensor's principal value of largest size. A coupling is the size of eQVzz/h, for the isotope's tabulated quadrupole moment Q (Stone, IAEA, INDC(NDS)-0833, 2021, and for Bi arXiv:2503.19488). A site's number counts its element's sites in the structure's order. The gradients are calculated with harder PAW data than usual, which can change the gradients at elements other than Bi by about a tenth.", "Spin–orbit coupling is left out, which can move the gradients at and beside Eu and Bi. In our tests it moved some heavy elements' by next to nothing, and Bi's in Bi₂Se₃ by over half.", "The gradients are those of the magnetic state, whose order, uneven filling of the orbitals or slight distortion can give a site a gradient or an asymmetry that the structure's symmetry forbids. Where it makes a site's atoms differ, the largest is given. An NQR line leaves out the hyperfine field of that order, which would split it.", "The remaining notes are on the crystal's structure and ground state.", "r²SCAN puts Eu's filled 4f levels too high, which narrows the gap of a compound of divalent Eu or closes it, and its volume can be 5% too small. It also binds trivalent Eu too weakly, by about 0.6 eV for each Eu atom beyond its usual error, in our test against measurement.", "Beside the open 4f shell of trivalent Ce, Eu or Yb, the gap in r²SCAN usually opens at the 4f levels, and was 4 to 8 times too narrow in our tests on five oxides.", "r²SCAN can choose the wrong magnetic order, or give one to a crystal that really has none."], "caution": "Some of these results are doubtful; see the notes after them.", "values": {"sites": {"Eu1": {"Vzz_1e21_V_per_m2": null}, "Eu2": {"Vzz_1e21_V_per_m2": null}, "Eu3": {"Vzz_1e21_V_per_m2": null}, "Bi1": {"Vzz_1e21_V_per_m2": -26.8, "asymmetry": 0.96, "Vzz_axis": "towards a neighbouring O", "isotope": "209Bi", "quadrupole_coupling_size_MHz": 273, "highest_NQR_line_MHz": 41.9}, "Bi2": {"Vzz_1e21_V_per_m2": 30.5, "asymmetry": 0.46, "Vzz_axis": "at 78° to its shortest bond (to O)", "isotope": "209Bi", "quadrupole_coupling_size_MHz": 311, "highest_NQR_line_MHz": 50.9}, "O1": {"Vzz_1e21_V_per_m2": 10.6, "asymmetry": 0.13, "isotope": "17O", "quadrupole_coupling_size_MHz": 6.58, "highest_NQR_line_MHz": 1.97}, "O2": {"Vzz_1e21_V_per_m2": 9.27, "asymmetry": 0.11, "isotope": "17O", "quadrupole_coupling_size_MHz": 5.74, "highest_NQR_line_MHz": 1.72}, "O3": {"Vzz_1e21_V_per_m2": -8.37, "asymmetry": 0.79, "isotope": "17O", "quadrupole_coupling_size_MHz": 5.18, "highest_NQR_line_MHz": 1.42}, "O4": {"Vzz_1e21_V_per_m2": 10.3, "asymmetry": 0.09, "isotope": "17O", "quadrupole_coupling_size_MHz": 6.4, "highest_NQR_line_MHz": 1.92}, "O5": {"Vzz_1e21_V_per_m2": 8.86, "asymmetry": 0.05, "isotope": "17O", "quadrupole_coupling_size_MHz": 5.48, "highest_NQR_line_MHz": 1.64}, "O6": {"Vzz_1e21_V_per_m2": -0.5, "asymmetry": 0.81, "isotope": "17O", "quadrupole_coupling_size_MHz": 0.312, "highest_NQR_line_MHz": 0.085}, "O7": {"Vzz_1e21_V_per_m2": 0.49, "asymmetry": 0.53, "isotope": "17O", "quadrupole_coupling_size_MHz": 0.301, "highest_NQR_line_MHz": 0.086}}}, "structure": {"cell": {"a": 6.562, "b": 6.619, "c": 7.792, "alpha": 89.89, "beta": 72.74, "gamma": 81.5}, "sites": [["Eu", "2i", 0.0052, 0.5347, 0.2472], ["Eu", "2i", 0.4673, 0.2667, 0.3818], ["Eu", "2i", 0.4863, 0.254, 0.8795], ["Bi", "1a", 0, 0, 0], ["Bi", "1b", 0, 0, 0.5], ["O", "2i", 0.0729, 0.2911, 0.0126], ["O", "2i", 0.0742, 0.2945, 0.4527], ["O", "2i", 0.0871, 0.8886, 0.227], ["O", "2i", 0.3325, 0.9226, 0.4511], ["O", "2i", 0.346, 0.9291, 0.8841], ["O", "2i", 0.3513, 0.4431, 0.6655], ["O", "2i", 0.3632, 0.4569, 0.1567]], "relaxed_in": "r²SCAN", "starting_structure": "a guess, made by putting other elements into another crystal's structure, and relaxing or resizing it with learned potentials"}, "ground_state": {"method": "r²SCAN", "program": "dft", "energy_above_hull_meV_per_atom": 0, "magnetic_order": "ferromagnetic"}, "notes_on_the_results": {"notes": ["In 10²¹ V/m², Vzz comes out as +6.85 (asymmetry 0.43) at Eu1, −7.31 (asymmetry 0.90) at Eu2 and −8.22 (asymmetry 0.87) at Eu3. That isn't given as a value, since the f shell isn't half full, and this calculation can't be relied on for which of its orbitals are filled.", "By Löwdin's projections, Bi1's p orbital along the axis of Vzz holds 0.56 electrons, and the two across it 0.55 each on average; Bi2's p orbital along the axis of Vzz holds 0.55 electrons, and the two across it 0.56 each on average. These counts move charge from anions to cations, so they compare only between sites with like neighbours, and to about 0.03 electron. In our tests an imbalance of under 0.2 electron followed the gradient poorly.", "Where the asymmetry is near 1, Vzz's sign and axis say little.", "The remaining notes are on the crystal's structure and ground state.", "Its Eu has a moment of about 6 μB, which marks it as trivalent, or nearly so. The real trivalent ion has no moment in its ground state, since its orbital moment, which is left out here, cancels its spin. r²SCAN also puts its one empty majority-spin 4f level at or just above the Fermi level, which closes any real gap or makes it far too narrow."]}, "run_times": {"this_property": ["r²SCAN single point with electric field gradients (22 atoms, 144 k-points, spin-polarised, 800 eV cutoff): 12 min on 16 vCPUs (Intel Xeon).", "r²SCAN single point (22 atoms, 144 k-points, spin-polarised): 2.4 min on 16 vCPUs (AMD EPYC).", "Together these used 3.8 vCPU-hours."]}}